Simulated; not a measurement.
{"formula": "LaZnAl3", "space_group": "I-4m2", "property": "plasma frequency and Fermi velocity", "method": {"name": "r²SCAN", "program": "The DFT code and BoltzTraP2 26.3.1", "known_error": "In our tests on 28 metals, its plasma frequencies missed the measured ones by 13% in the median and were mostly too high, most of all in the magnets Fe and FeSn, at 1.7 and 2.6 times the measured."}, "notes": ["BoltzTraP2 interpolated the bands from 8905 irreducible k-points. The sums over the Fermi surface are at 300 K, without spin–orbit coupling. The plasma frequency is Drude's, unscreened. All electrons are taken to have one mean free path λ, which isn't calculated. Correlations that make electrons heavier are left out."], "values": {"plasma_frequency_eV": 3.49, "rms_fermi_velocity_1e5_m_per_s": 6.07, "resistivity_times_mean_free_path_1e-16_ohm_m2": 26.2, "lowest_plasma_frequency_eV": 3.17, "highest_plasma_frequency_eV": 3.63, "resistivity_times_mean_free_path_along_best_axis_1e-16_ohm_m2": 25.1, "resistivity_times_mean_free_path_along_worst_axis_1e-16_ohm_m2": 28.6}, "structure": {"cell": {"a": 4.349, "c": 10.922}, "sites": [["La", "2a", 0, 0, 0], ["Zn", "2c", 0, 0.5, 0.25], ["Al", "2d", 0, 0.5, 0.75], ["Al", "4e", 0, 0, 0.3828]], "relaxed_in": "r²SCAN", "starting_structure": "a calculated one from the Alexandria database"}, "ground_state": {"method": "r²SCAN", "program": "dft", "energy_above_hull_meV_per_atom": 43, "magnetic_order": "none"}, "notes_on_the_results": {"notes": ["The plasma frequency is 3.63 eV in the ab plane and 3.17 along c, with a root mean square of 3.49. On their own k-mesh, these sums have 0.26 states per eV and atom at the Fermi level.", "The resistivity times λ is 25.1 × 10⁻¹⁶ Ω m² in the ab plane and 28.6 along c, with a harmonic mean of 26.2.", "The remaining notes are on the crystal's structure and ground state.", "The crystal lies 43 meV per atom above another structure of this formula, one from Alexandria in space group I4mm."]}, "run_times": {"this_property": ["r²SCAN single point with band energies, 7 runs (5 atoms, 512 k-points): from 13 s (bands at 89 k-points) to 30 s (bands at 320 k-points) on 4 vCPUs (Intel Xeon), summing to 2.6 min.", "r²SCAN single point with band energies, 6 runs (5 atoms, 512 k-points): from 16 s (bands at 444 k-points) to 27 s (bands at 2,969 k-points) on 16 vCPUs, summing to 2.1 min.", "BoltzTraP2, band interpolation and Boltzmann transport, 5 runs (5 atoms, 3 bands): from 6 s (89 irreducible k-points) to 1.7 min (3,159 irreducible k-points) on 4 vCPUs (AMD EPYC), summing to 2.4 min.", "BoltzTraP2, band interpolation and Boltzmann transport (5 atoms, 3 bands, 8,905 irreducible k-points): 6.5 min on 32 vCPUs (AMD EPYC).", "Together these used 4.3 vCPU-hours."]}}